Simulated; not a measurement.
{"formula": "SrZrWO6", "space_group": "P-31c", "property": "Bader charges", "method": {"name": "r²SCAN, with Bader's analysis of the density", "program": "our DFT code", "known_error": "In our tests on over 100 crystals, our DFT code's and VASP's mean charges of an element differed by 0.01 e in the median, and by about 0.3 e at most, in perchlorates, where our DFT code's match a calculation with all the electrons."}, "notes": ["A Bader charge is not an oxidation state: in a salt it's usually smaller, and in an alloy it also counts how the atoms share the space.", "Our own script averages the atoms' charges, and gives any maximum of the density on a bond between two like atoms of a non-metal or metalloid to those atoms.", "The values leave out spin–orbit coupling.", "The remaining notes are on the crystal's structure and ground state.", "In a wide-gap oxide of Ti, V, Nb, Ta, Mo or W, the gap in r²SCAN is typically 0 to 15% below the measured edge of absorption, by our tests."], "values": {"mean_charges_e": {"Sr": 1.71, "Zr": 2.66, "W": 3.14, "O": -1.25}, "mean_basin_volumes_Å3": {"Sr": 17.8, "Zr": 10.2, "W": 8.6, "O": 15.8}}, "structure": {"cell": {"a": 5.379, "c": 10.501}, "sites": [["Sr", "2b", 0, 0, 0], ["Zr", "2c", "1/3", "2/3", 0.25], ["W", "2d", "2/3", "1/3", 0.25], ["O", "12i", 0.0231, 0.3895, 0.6465]], "relaxed_in": "r²SCAN", "starting_structure": "a calculated one from the Alexandria database"}, "ground_state": {"method": "r²SCAN", "program": "our DFT code", "energy_above_hull_meV_per_atom": 105, "magnetic_order": "none"}, "run_times": {"this_property": ["Our DFT code, r²SCAN single point with Bader charges (18 atoms, 196 k-points): 23 s on 4 vCPUs (AMD EPYC)."]}}